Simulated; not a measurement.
{"formula": "Ni5SnAs", "space_group": "P4/mmm", "property": "Bader charges", "method": {"name": "r²SCAN, with Bader's analysis of the density", "program": "our DFT code", "known_error": "In our tests on over 100 crystals, our DFT code's and VASP's mean charges of an element differed by 0.01 e in the median, and by about 0.3 e at most, in perchlorates, where our DFT code's match a calculation with all the electrons."}, "notes": ["Sites are numbered by element in the order of the structure's list, and are given only where an element's atoms differ by 0.05 e or more.", "A Bader charge is not an oxidation state: in a salt it's usually smaller, and in an alloy it also counts how the atoms share the space.", "Our own script averages the atoms' charges, and gives any maximum of the density on a bond between two like atoms of a non-metal or metalloid to those atoms.", "Electrons between the atoms, as in an electride, count as an atom's unless the density has a maximum there.", "The values leave out spin–orbit coupling."], "structure": {"cell": {"a": 3.742, "c": 6.395}, "sites": [["Ni", "1a", 0, 0, 0], ["Ni", "4i", 0, 0.5, 0.2845], ["Sn", "1c", 0.5, 0.5, 0], ["As", "1b", 0, 0, 0.5]], "relaxed_in": "r²SCAN", "starting_structure": "a calculated one from the Open Quantum Materials Database"}, "values": {"mean_charges_e": {"Ni": -0.05, "Sn": 0.52, "As": -0.26}, "charges_of_unlike_sites_e": {"Ni1": -0.15, "Ni2": -0.03}, "mean_basin_volumes_Å3": {"Ni": 11.9, "Sn": 15.3, "As": 14.8}}, "ground_state": {"method": "r²SCAN", "program": "our DFT code", "energy_above_hull_meV_per_atom": 0, "magnetic_order": "none"}, "run_times": {"this_property": ["Our DFT code, r²SCAN single point with Bader charges (7 atoms, 968 k-points): 26 s on 4 vCPUs (AMD EPYC)."]}}